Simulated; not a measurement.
{"formula": "Li5NiCl8", "space_group": "Cmmm", "property": "effective masses", "method": {"name": "r²SCAN+U without spin–orbit coupling or phonons, as the bare bands' conductivity masses, averaged over each edge's carriers at 300 K", "program": "The DFT code and BoltzTraP2 26.3.1"}, "notes": ["A carrier's mass is the harmonic mean over directions.", "The distance to the next band is the least at one k-point, among the states within 0.1 eV of the edge.", "A density-of-states mass is that of one band with both spins which would hold as many carriers.", "The moments are held in their order, which a real crystal may have lost at 300 K. Another order, even of nearly the same energy, can halve or double a heavy mass.", "These masses can depend strongly on the U, and with the same U two codes differed by a quarter in one of our tests. Real carriers in such a crystal may hop as small polarons, which are left out.", "Coordinates of k are in the reciprocal axes of the conventional cell.", "The remaining notes are on the crystal's structure and ground state.", "In our tests on five chlorides and bromides, the gap in r²SCAN with a U was up to 1.5 eV too narrow.", "r²SCAN+U can choose the wrong magnetic order, or give one to a crystal that really has none."], "caution": "Some of these results are doubtful; see the notes after them.", "values": {"electron_mass_mₑ": 3.5, "electron_masses_by_direction_mₑ": {"along a": 2.5, "along c": 2.6, "along b": 18}, "electron_density_of_states_mass_mₑ": 3.2, "effective_density_of_conduction_states_at_300_K_per_cm3": 1.5e+20, "conduction_bottom_at": "zone-boundary point k = (0.5, 0.5, 0.5)", "distance_to_the_next_conduction_band_of_its_spin_eV": "over 5", "distance_to_the_conduction_bottom_of_the_other_spin_eV": 1.82, "hole_mass_mₑ": 11, "hole_masses_by_direction_mₑ": {"along b": 6.4, "along a": 15, "along c": 20}, "hole_density_of_states_mass_mₑ": 8.5, "effective_density_of_valence_states_at_300_K_per_cm3": 6.3e+20, "valence_top_at": "near k = (0.39, 0, 0.5)", "distance_to_the_next_valence_band_of_its_spin_eV": 0.2, "distance_to_the_valence_top_of_the_other_spin_eV": 0.2}, "structure": {"cell": {"a": 7.105, "b": 10.439, "c": 7.078}, "sites": [["Li", "2a", 0, 0, 0], ["Li", "8m", 0.25, 0.25, 0.2448], ["Ni", "2d", 0, 0, 0.5], ["Cl", "4i", 0, 0.2504, 0], ["Cl", "4j", 0, 0.2362, 0.5], ["Cl", "8o", 0.2256, 0, 0.2731]], "relaxed_in": "r²SCAN+U (U = 2.4 eV on Ni)", "starting_structure": "a calculated one, made by putting other elements into a structure from the Materials Project or the Crystallography Open Database and relaxing it with the learned potential PET-OMat"}, "ground_state": {"method": "r²SCAN+U", "program": "dft", "energy_above_hull_meV_per_atom": 46, "magnetic_order": "ferromagnetic", "kind_of_order_is_decided_in_this_method": false}, "notes_on_the_results": {"notes": ["Electrons, whose edge lies at the zone-boundary point k = (0.5, 0.5, 0.5): 2.45 mₑ along a, 2.57 along c and 18.0 along b, with a harmonic mean of 3.52. Their density-of-states mass, that of one band with both spins which would hold as many carriers as all their valleys do, is 3.25 mₑ. At the edge's own wavevector, the next band of its spin lies 7.90 eV higher. Among the states within 0.1 eV of the edge, that vertical distance falls to about 7.42 eV. The other spin's edge lies about 1.82 eV higher.", "The gap of these bands, 0.33 eV, is well under HSE06's, 1.31, but HSE06 can overstate the gaps of such compounds, so either may be the nearer.", "The real crystal may be a metal, without these band edges.", "The remaining notes are on the crystal's structure and ground state.", "The magnetic order is undecided, since the lowest states are too close to rank with confidence."], "on_the_method": {"known_error": "We have no test on magnets or on bands as narrow as its electrons' and holes', whose masses depend strongly on the functional and the U, and whose real carriers often hop as small polarons."}}, "run_times": {"this_property": ["r²SCAN+U single point with band energies, 5 runs (14 atoms, 144 k-points, spin-polarised): from 14 s (bands at 42 k-points) to 55 s (bands at 320 k-points) on 16 vCPUs (Intel Xeon), summing to 3.1 min.", "BoltzTraP2, band interpolation and Boltzmann transport (14 atoms, 14 bands, 314 irreducible k-points): 8 s on 4 vCPUs (AMD EPYC).", "Together these used 50 vCPU-minutes."]}}